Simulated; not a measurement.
{"material": "amorphous SiO₂/largely crystalline HfO₂ with an oxide layer of 50% Ta and 50% Y, at 3.6×10¹⁴ cations/cm²", "family": "thinner and thicker dipole layers between amorphous silica and largely crystalline hafnia", "design": {"dopant": "Y", "codopant": "Ta", "share": 50, "cations": 4}, "added_cations_1e14_per_cm2": {"Ta": 1.81, "Y": 1.81}, "method": "Learned potentials made this structure. NEP89 quenched the two films, and PET-MAD relaxed them, and then, with every mass set to 25 u, melted the middle of the stack at 5000 K, held it at 3200 K for 4.5 ps, cooled it to 1400 K in 9 ps and then to 100 K, and relaxed it. r²SCAN at 500 eV (PAW, Γ point, dipole correction) then relaxed it for up to 12 steps, towards 0.12 eV/Å. Atoms tagged 0 stayed where the potentials put them, and those tagged 2 moved as one body. The undoped stacks' and crystalline oxides' values were calculated beforehand in the DFT code, with the same PAW files. A threshold shift is the vacuum step of a blank, which is the same stack with a layer of HfO₂, less this stack's. The blank's layer has as many cations as this one. What HSE06 adds to the blank is taken from a blank with eight. No cell was tested for whether bonds still join the silica to the hafnia.", "check_against_measurements": "At this dose the method failed its check. With La, Al and Y, mean shifts from the blank were 0.165 V off, where predicting no shift gives 0.166, though the three came out in the measured order. From the stack with no layer, which wasn't the check's zero, they were 0.05 V off. The measured values were interpolated or scaled from other doses, and the other elements and quantities are unchecked at this one. Measured with Ta alone, in other stacks: about +0.1 V from a cap of unknown dose (Sato et al., VLSI Symposium 2008). Measured with Y alone, in other stacks: −0.14 V for 0.1 nm of its oxide, and −0.22 V for 0.7 nm (Zheng et al., IEEE Transactions on Electron Devices, 2022).", "limits": "There is no silicon channel, gate metal or fixed charge, and the layer was put at the interface by hand. The potentials have no explicit long-range electrostatics. PET-MAD's energies favour large dipoles more than r²SCAN's do, so it probably exaggerates differences between layers. The slab's free faces can set its gap. The melt's height is fixed by an assumed volume for each oxide, which the added thickness mostly repeats.", "note": "This is one small glass. Its step scatters from glass to glass by 0.6 to 1.2 V, depending on the layer, so only the mean of many is a prediction. A state's shares are as the DFT code divides it among the atoms, and another division would give other shares.", "zero_of_the_shifts": "The blank only adds HfO₂ to HfO₂, which should shift nothing, yet its vacuum step lies 0.21 ± 0.05 V from that of the stack with no layer, for an unknown cause. So the zero of these shifts is unsure by about that much, and those from the blank were mostly more negative than the measured ones. This layer's mean shift is negative from the blank and positive from the stack with no layer, so the calculation doesn't show which way it moves a threshold.", "threshold_shift_of_all_cells_V": {"mean": -0.13, "standard_error": 0.082, "cells": 127, "mean_from_the_stack_with_no_layer": 0.084}, "r2SCAN": {"vacuum_step_hafnia_less_silica_eV": -0.61, "slab_gap_eV": 4.018, "highest_filled_state_shares": {"O": 0.95, "Si": 0.0, "Hf": 0.04, "Y": 0.0, "Ta": 0.0}, "lowest_empty_state_shares": {"O": 0.43, "Si": 0.0, "Hf": 0.43, "Y": 0.07, "Ta": 0.07}, "threshold_shift_V": -1.233, "largest_force_left_eV_per_angstrom": 0.321, "dopants": {"Ta": {"effective_coordination_number": 4.81, "oxygen_bond_angstrom": 1.919, "share_of_its_oxygens_on_Si": 0.0, "share_of_its_oxygens_on_Hf": 0.9}, "Y": {"effective_coordination_number": 4.65, "oxygen_bond_angstrom": 2.224, "share_of_its_oxygens_on_Si": 0.0, "share_of_its_oxygens_on_Hf": 0.9}}, "Si_O_Si_bridges": 48, "oxygens_on_one_Si": 0, "O_O_bonds": 0}, "structure_from_the_learned_potentials": {"cell_angstrom": [10.5, 10.5, 28.0], "elements": "O Si O Si O O O Si Si Si Si O O O O O O O Si O O O O O O O O Si Si O O O Si Si Si Si O O O O O Si O Si Si O O Si O O O Si Si Si O O Si O O O O O O O O O O Si Si O O Si O O O Hf Hf O O O O Hf Hf O O Hf O O O Hf Hf O Hf O O O O O O Hf Hf Hf O Hf Hf O O O O O O O O O Hf Hf Hf O O O O Hf Hf O O O Hf O O Hf O Hf Hf O Hf O O O O Hf O O O O O O O O O Y O Ta Ta O Y O", "tags": "000111001000100001110011001000101100001100001110000111111100111110111110122111221122221221111121112222111211111111122221222222111121212122122222111111111111", "positions_angstrom": [[5.39, 8.342, 5.752], [2.246, 3.444, 5.835], [2.34, 6.485, 7.819], [2.38, 8.984, 11.452], [9.047, 5.322, 10.559], [6.784, 1.361, 12.34], [1.194, 2.421, 5.118], [0.856, 8.887, 6.334], [7.714, 4.618, 9.975], [4.861, 2.137, 6.45], [2.404, 6.354, 6.19], [0.125, 1.775, 7.443], [9.805, 9.482, 10.196], [1.341, 10.381, 5.896], [5.27, 7.155, 8.067], [6.27, 3.005, 6.462], [5.158, 4.375, 8.31], [3.089, 3.782, 9.712], [1.713, 1.371, 11.136], [5.598, 6.73, 12.55], [3.773, 2.955, 5.543], [7.704, 4.504, 8.346], [6.196, 9.286, 12.541], [3.838, 5.004, 11.832], [3.962, 6.274, 5.822], [1.108, 8.76, 7.931], [2.357, 8.087, 10.103], [6.443, 4.4, 7.315], [5.823, 9.786, 6.365], [7.312, 9.922, 5.776], [7.415, 10.404, 10.367], [1.628, 7.661, 5.595], [5.456, 5.258, 11.89], [6.434, 2.688, 11.52], [0.986, 2.712, 8.423], [5.941, 8.342, 8.923], [6.418, 5.698, 6.322], [5.719, 9.681, 7.994], [2.676, 0.07, 11.187], [0.9, 8.952, 12.195], [4.353, 1.982, 8.001], [0.433, 1.247, 5.939], [5.031, 0.62, 5.892], [8.786, 10.09, 6.329], [10.158, 9.925, 11.729], [5.228, 8.323, 10.357], [3.602, 8.452, 12.364], [1.553, 7.498, 8.833], [9.752, 8.802, 6.066], [9.444, 0.815, 5.477], [1.853, 4.984, 5.5], [2.624, 4.135, 11.222], [0.074, 5.198, 10.047], [5.159, 8.186, 11.97], [0.3, 0.94, 11.854], [2.291, 2.68, 11.946], [7.275, 10.365, 11.997], [5.213, 2.552, 10.438], [0.121, 3.906, 9.07], [8.699, 10.322, 7.944], [7.577, 8.206, 9.086], [6.361, 5.379, 10.519], [6.054, 3.897, 12.58], [0.305, 6.629, 9.352], [1.482, 1.714, 9.591], [2.088, 3.343, 7.434], [1.241, 4.983, 11.175], [8.41, 9.596, 9.351], [4.461, 3.153, 9.116], [7.714, 3.131, 10.634], [9.185, 1.289, 14.709], [5.295, 6.881, 6.465], [3.68, 8.743, 15.313], [7.834, 0.53, 22.878], [7.506, 9.28, 21.065], [2.427, 1.064, 17.528], [7.323, 9.431, 18.724], [1.068, 4.228, 19.148], [10.275, 0.535, 22.827], [4.977, 9.286, 20.869], [7.494, 9.927, 16.761], [5.062, 1.974, 18.571], [1.143, 4.03, 21.354], [2.583, 4.029, 22.88], [5.024, 7.535, 22.827], [8.98, 5.78, 22.454], [3.635, 0.504, 19.184], [7.834, 4.03, 22.882], [2.256, 2.28, 21.066], [10.006, 2.2, 18.683], [10.413, 5.813, 18.697], [8.886, 8.054, 18.403], [7.662, 1.226, 15.867], [6.414, 0.618, 19.29], [2.584, 0.529, 22.88], [6.332, 2.565, 16.958], [6.209, 0.521, 14.767], [2.318, 4.373, 15.895], [7.506, 2.282, 21.066], [3.728, 5.78, 22.455], [3.729, 9.279, 22.454], [6.393, 4.032, 21.355], [8.732, 2.652, 17.088], [2.976, 4.852, 17.763], [0.042, 9.319, 18.535], [2.256, 9.28, 21.065], [8.97, 4.169, 18.958], [3.694, 7.026, 18.552], [9.736, 5.81, 16.603], [3.287, 2.89, 18.198], [4.797, 5.1, 17.152], [10.36, 8.996, 16.528], [6.511, 7.591, 19.283], [1.823, 0.453, 15.478], [3.647, 8.979, 19.126], [1.142, 0.53, 21.354], [8.98, 2.281, 22.455], [10.275, 4.036, 22.824], [10.229, 2.287, 20.87], [6.229, 3.738, 19.204], [7.834, 7.53, 22.879], [1.144, 7.53, 21.352], [8.979, 9.28, 22.454], [2.584, 7.529, 22.878], [10.228, 9.289, 20.868], [10.227, 5.789, 20.868], [5.543, 6.872, 17.618], [2.155, 9.385, 17.688], [1.469, 6.156, 17.383], [5.282, 9.708, 15.888], [2.256, 5.779, 21.065], [1.768, 8.968, 15.663], [6.393, 7.53, 21.354], [0.989, 0.662, 19.16], [6.393, 0.53, 21.353], [5.226, 9.105, 17.911], [7.506, 5.779, 21.068], [10.275, 7.535, 22.824], [0.844, 7.591, 19.32], [3.729, 2.279, 22.456], [4.978, 2.286, 20.871], [5.024, 4.034, 22.826], [5.024, 0.532, 22.826], [4.977, 5.789, 20.87], [0.083, 4.299, 14.392], [6.299, 7.8, 15.973], [7.336, 5.786, 17.277], [0.773, 2.235, 17.128], [9.054, 0.307, 18.727], [0.512, 2.216, 14.914], [8.757, 9.894, 12.558], [0.844, 5.553, 15.515], [7.432, 3.999, 17.791], [4.347, 0.836, 16.819], [8.531, 7.665, 16.272], [1.108, 7.231, 14.722]]}, "structure_after_r2SCAN": {"cell_angstrom": [10.5, 10.5, 28.0], "elements": "O Si O Si O O O Si Si Si Si O O O O O O O Si O O O O O O O O Si Si O O O Si Si Si Si O O O O O Si O Si Si O O Si O O O Si Si Si O O Si O O O O O O O O O O Si Si O O Si O O O Hf Hf O O O O Hf Hf O O Hf O O O Hf Hf O Hf O O O O O O Hf Hf Hf O Hf Hf O O O O O O O O O Hf Hf Hf O O O O Hf Hf O O O Hf O O Hf O Hf Hf O Hf O O O O Hf O O O O O O O O O Y O Ta Ta O Y O", "tags": "000111001000100001110011001000101100001100001110000111111100111110111110122111221122221221111121112222111211111111122221222222111121212122122222111111111111", "positions_angstrom": [[5.39, 8.342, 5.752], [2.246, 3.444, 5.835], [2.34, 6.485, 7.819], [2.444, 8.969, 11.418], [9.044, 5.304, 10.567], [6.733, 1.343, 12.318], [1.194, 2.421, 5.118], [0.856, 8.887, 6.334], [7.707, 4.608, 9.976], [4.861, 2.137, 6.45], [2.404, 6.354, 6.19], [0.125, 1.775, 7.443], [9.83, 9.354, 10.137], [1.341, 10.381, 5.896], [5.27, 7.155, 8.067], [6.27, 3.005, 6.462], [5.158, 4.375, 8.31], [3.101, 3.832, 9.724], [1.778, 1.327, 11.029], [5.597, 6.709, 12.556], [3.773, 2.955, 5.543], [7.704, 4.504, 8.346], [6.288, 9.247, 12.579], [3.831, 4.974, 11.886], [3.962, 6.274, 5.822], [1.108, 8.76, 7.931], [2.421, 8.054, 10.083], [6.443, 4.4, 7.315], [5.823, 9.786, 6.365], [7.312, 9.922, 5.776], [7.476, 10.377, 10.421], [1.628, 7.661, 5.595], [5.453, 5.242, 11.895], [6.419, 2.67, 11.498], [0.986, 2.712, 8.423], [5.941, 8.342, 8.923], [6.418, 5.698, 6.322], [5.719, 9.681, 7.994], [2.753, 0.043, 11.122], [0.965, 8.929, 12.14], [4.353, 1.982, 8.001], [0.433, 1.247, 5.939], [5.031, 0.62, 5.892], [8.786, 10.09, 6.329], [10.226, 9.885, 11.633], [5.264, 8.324, 10.382], [3.657, 8.513, 12.398], [1.553, 7.498, 8.833], [9.752, 8.802, 6.066], [9.444, 0.815, 5.477], [1.853, 4.984, 5.5], [2.625, 4.108, 11.25], [0.077, 5.182, 10.068], [5.219, 8.188, 12.003], [0.321, 0.898, 11.576], [2.354, 2.599, 11.904], [7.36, 10.366, 12.079], [5.192, 2.545, 10.426], [0.121, 3.906, 9.07], [8.699, 10.322, 7.944], [7.572, 8.2, 9.056], [6.356, 5.372, 10.519], [6.061, 3.881, 12.556], [0.33, 6.616, 9.384], [1.632, 1.714, 9.494], [2.088, 3.343, 7.434], [1.224, 4.926, 11.203], [8.418, 9.575, 9.354], [4.445, 3.161, 9.112], [7.701, 3.114, 10.613], [10.552, 0.978, 14.504], [5.295, 6.881, 6.465], [5.053, 8.457, 15.15], [9.262, 0.283, 22.697], [8.934, 9.033, 20.884], [3.852, 0.832, 17.348], [8.728, 9.168, 18.55], [2.538, 4.03, 18.977], [11.702, 0.288, 22.646], [6.405, 9.039, 20.687], [8.89, 9.672, 16.583], [6.493, 1.726, 18.383], [2.571, 3.783, 21.172], [4.011, 3.782, 22.699], [6.452, 7.287, 22.646], [10.407, 5.533, 22.272], [5.061, 0.251, 18.984], [9.262, 3.783, 22.701], [3.684, 2.033, 20.885], [11.408, 1.91, 18.517], [11.836, 5.569, 18.521], [10.306, 7.807, 18.219], [9.035, 0.939, 15.667], [7.829, 0.362, 19.105], [4.012, 0.282, 22.698], [7.754, 2.312, 16.743], [7.618, 0.192, 14.52], [3.768, 4.2, 15.704], [8.934, 2.034, 20.885], [5.156, 5.532, 22.274], [5.157, 9.031, 22.272], [7.821, 3.784, 21.174], [10.165, 2.345, 16.87], [4.387, 4.616, 17.582], [1.463, 9.058, 18.355], [3.684, 9.033, 20.884], [10.416, 3.88, 18.742], [5.111, 6.773, 18.369], [11.152, 5.582, 16.439], [4.729, 2.642, 17.991], [6.23, 4.82, 17.011], [11.755, 8.763, 16.343], [7.948, 7.32, 19.099], [3.196, 0.262, 15.303], [5.047, 8.732, 18.937], [2.57, 0.283, 21.173], [10.408, 2.033, 22.274], [11.702, 3.788, 22.643], [11.656, 2.04, 20.688], [7.696, 3.454, 19.013], [9.262, 7.283, 22.698], [2.572, 7.283, 21.17], [10.407, 9.033, 22.273], [4.011, 7.281, 22.697], [11.656, 9.042, 20.687], [11.655, 5.542, 20.687], [6.961, 6.6, 17.451], [3.561, 9.142, 17.482], [2.878, 5.94, 17.202], [6.663, 9.42, 15.699], [3.684, 5.532, 20.884], [3.142, 8.779, 15.45], [7.821, 7.283, 21.173], [2.414, 0.41, 18.975], [7.821, 0.282, 21.172], [6.638, 8.832, 17.73], [8.934, 5.532, 20.886], [11.703, 7.288, 22.643], [2.277, 7.346, 19.137], [5.157, 2.032, 22.274], [6.406, 2.039, 20.69], [6.452, 3.787, 22.645], [6.452, 0.284, 22.645], [6.405, 5.542, 20.689], [1.47, 4.091, 14.263], [7.712, 7.536, 15.8], [8.757, 5.517, 17.093], [2.205, 2.028, 17.002], [10.468, 0.04, 18.556], [1.812, 2.013, 14.84], [8.874, 9.884, 12.507], [2.268, 5.359, 15.35], [8.871, 3.727, 17.583], [5.78, 0.56, 16.624], [9.944, 7.409, 16.085], [2.479, 7.022, 14.529]]}, "run_times": ["melt and quench of 2 cells with the learned potential PET-MAD, 64 runs (156 atoms): 2,221 to 5,518 s each on 4 vCPUs (AMD EPYC, Intel Xeon).", "r²SCAN relaxation, 127 runs (156 atoms): 96 to 543 s each on 16 vCPUs (AMD EPYC, Intel Xeon).", "HSE06 single point, 4 runs (156 atoms): 345 to 803 s each on 16 vCPUs (AMD EPYC, Intel Xeon)."]}